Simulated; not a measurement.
{"film": "amorphous HfO₂", "guest": "Hf", "method": "Plane-wave PAW DFT in our DFT code, at Γ, in fixed periodic cells with one added atom of the guest. Many starts were proposed by a learned potential, and r²SCAN found every structure here, with a cutoff of 330 eV, coarse grids and a held total spin. Energies are single points at those structures, with a free spin and the program's search for lower electronic states, in r²SCAN, r²SCAN+rVV10 and PBEsol at 570 eV, and in HSE06 and DD-PBE0 at 510 eV. (The cutoffs are smooth, and the program's warnings quote their upper ends, 10% higher.) Another method may prefer another site, spin or path than r²SCAN's. DD-PBE0 is PBE0 with 1/ε∞ of exact exchange, here 0.23. A full shell with a wide gap was tested for a magnetic state only in r²SCAN. There is no spin–orbit coupling, and no thermal or zero-point term. A cell's highest filled and lowest empty Kohn–Sham levels are given where they lie at the guest, shifted for its images, which can put them outside the gap.", "cells": "The film is modelled by 6 periodic cells, with no surface, which were chosen from 12 for a low energy and a wide gap. First the learned potential PET-MAD-S 1.6 quenched them from the melt at a median rate of about 70 K/ps, with springs to keep hot anions from pairing. r²SCAN, in an earlier build of our DFT code, then aged each by keeping whichever of over 100 local disturbances lowered it, and r²SCAN+rVV10 relaxed it to zero stress. This record uses 4 of them.", "check_against_measurements": "We found no measured energy of solution or charge level to check these against. Ten ions' bonds in silica, two silicate glasses and As₂Se₃ were a mean of 3.7% from those in X-ray absorption, and mostly too long, which missed our mark of 3%. The measured ions have compensating charges nearby, which these lack, and six are in a glass of another composition.", "known_errors": "Cells scatter by a median 0.14 eV, and in 10 trials another seed's first search moved the stablest energy by a mean of 0.15 eV (each about 6% of a typical one), and at worst by 0.65 eV. In cells four times as large, 9 energies at charge +1 moved by a mean of 0.02 eV (about 1%), 16 at +2 by 0.10 eV (2%), and 10 at higher charges by 0.25 eV (5%), and at worst by 0.53 eV. About a tenth of charged sites have a potential that is centred away from the guest, and can be further off. VASP's r²SCAN, at the same structures, differed from 21 energies of solution by a mean of 0.04 eV (1.5%). A search twice as hard found a site over 0.1 eV lower for 16 of 81 charges, and ended that much higher for 3. Real films have rarer and deeper sites, and other defects, than a few small cells do, and their density may differ.", "film_alone": {"atoms_in_a_cell": {"Hf": 36, "O": 72}, "density_g_per_cm3": 9.71, "r²SCAN_permittivity_at_Γ_as_a_median_of_three_cells": {"static": 19.0, "optical": 4.43}, "gap_at_Γ_eV": {"r²SCAN": 4.46, "r²SCAN+rVV10": 4.43, "PBEsol": 3.91, "HSE06": 5.57, "DD-PBE0": 6.14}}, "definitions": "An energy of solution is that of moving one atom from its own crystal (hcp Hf, relaxed in each semilocal method on a dense mesh), or from the vacuum, to the lowest site found in a cell. Any electrons go to or from the middle of that method's gap. A real contact sets another Fermi level, and each eV higher adds the charge × 1 eV, so a negative energy needn't mean that the metal dissolves. A charge is the whole cell's, and needn't be the guest's oxidation state. Its images are corrected by Kumagai and Oba's scheme. Charges from 0 to +4 were tried. A learned potential relaxed over 100 starts in a cell, in its voids and its bonds, and at each charge r²SCAN relaxed the lowest few and some others. In cell 1 r²SCAN also started from low sites found there for Mo, Mn and Zr. In cell 3 r²SCAN also started from low sites found there for Pt, Zr and W. In cell 4 r²SCAN also started from low sites found there for Pb, Nb and Zr. The guest replaces no atom, so a slow reaction with the film could end lower. A charge has values only if r²SCAN leaves no loose electron, hole or spin in the film in at least half of the cells, though the film's own bonds may take up or give a pair of electrons. A level under 0 or over the gap lies in a band. Two of the film's atoms count as bonded up to 0.33 Å over their covalent radii's sum, unless both are Si, Ge, B or P and they share two or more N, O or C neighbours. A bond is listed as broken or made only if their distance also changes by over 0.5 Å, and a metal's contacts with metals, Si or Ge aren't listed.", "stablest_charge_at_mid-gap": {"r²SCAN": "+4", "r²SCAN+rVV10": "+4", "PBEsol": "+4", "HSE06": "+4", "DD-PBE0": "+4"}, "its_mean_energy_of_solution_eV": {"from_its_crystal": {"r²SCAN": -4.9, "r²SCAN+rVV10": -5.18, "PBEsol": -4.68}, "from_the_free_atom": {"r²SCAN": -11.26, "r²SCAN+rVV10": -11.87, "PBEsol": -11.74, "HSE06": -11.66, "DD-PBE0": -11.61}}, "references'_moments_μB": {"the_free_atom": 2.0}, "methods_agree_on": {"the_sign_from_its_crystal": true, "the_sign_from_the_free_atom": true}, "by_charge": {"+4": {"mean_from_its_crystal_eV": {"r²SCAN": -4.9, "r²SCAN+rVV10": -5.18, "PBEsol": -4.68}, "mean_from_the_free_atom_eV": {"r²SCAN": -11.26, "r²SCAN+rVV10": -11.87, "PBEsol": -11.74, "HSE06": -11.66, "DD-PBE0": -11.61}, "r²SCAN_lowest_sites": {"cell 1": {"from_its_crystal_eV": -4.1, "charge_correction_in_that_eV": 1.36, "film's_bonds_changed": {"broken": {"Hf–O": 32}, "made": {"Hf–O": 35}}, "neighbours_Å": "O 2.02, O 2.04, O 2.06, O 2.08, O 2.13, O 2.23", "guest's_Bader_charge_e": 2.68, "cell's_moment_μB": 0, "atoms_within_3.6_Å_of_the_guest_xyz": "O 0.86 -0.94 -1.57; O -1.92 0.68 0.17; O 0.54 1.51 -1.29; O 1.26 -1.17 1.17; O 0.68 1.55 1.30; O -1.19 -1.84 -0.40; Hf -2.98 -1.09 0.52; Hf -1.24 2.60 -1.48; Hf -0.12 -3.06 1.10; O -1.68 -1.90 2.04; Hf 2.11 0.32 -2.46; Hf 1.61 3.10 -0.03; O -1.82 1.06 -2.81; O -1.39 1.29 3.02; O 1.61 -3.18 -0.40; Hf 2.11 -0.15 2.90"}, "cell 2": {"from_its_crystal_eV": -4.42, "charge_correction_in_that_eV": 1.3, "film's_bonds_changed": {"broken": {"Hf–O": 22}, "made": {"Hf–O": 24}}, "neighbours_Å": "O 2.07, O 2.09, O 2.13, O 2.13, O 2.15, O 2.18, O 2.35", "guest's_Bader_charge_e": 2.67, "cell's_moment_μB": 0, "atoms_within_3.6_Å_of_the_guest_xyz": "O -1.61 -0.64 -1.13; O 1.69 0.00 1.23; O 1.45 -1.12 -1.07; O 0.11 -1.97 0.81; O 1.04 1.55 -1.05; O -1.56 -0.08 1.51; O 0.17 2.07 1.08; Hf -3.01 0.54 0.20; Hf 2.34 -1.95 0.59; Hf 2.39 1.93 0.65; Hf 0.04 -1.44 2.80; O -2.13 2.33 -0.19; Hf 2.10 0.26 -2.41; O 0.23 -0.24 -3.35; Hf -0.37 3.35 -0.55; O -0.21 0.50 3.45; O -1.02 2.35 -2.46"}, "cell 3": {"from_its_crystal_eV": -5.69, "charge_correction_in_that_eV": 1.33, "film's_bonds_changed": {"broken": {"Hf–O": 78}, "made": {"Hf–O": 76}}, "neighbours_Å": "O 2.02, O 2.04, O 2.06, O 2.08, O 2.12, O 2.22, O 2.74", "guest's_Bader_charge_e": 2.66, "cell's_moment_μB": 0, "atoms_within_3.6_Å_of_the_guest_xyz": "O -0.74 -1.87 -0.18; O -0.36 -0.04 2.01; O -0.87 0.57 -1.78; O 1.77 -0.96 0.55; O 1.51 1.27 -0.79; O -0.78 2.03 0.42; O 1.42 -1.09 -2.07; Hf 0.93 0.81 -2.86; Hf 1.70 -2.60 -0.65; Hf -1.59 2.48 -1.52; Hf -0.96 1.82 2.61; Hf 1.19 3.11 0.45; Hf 3.36 0.28 0.11; Hf -0.45 -1.95 2.78; Hf -2.74 -2.19 0.03; O -3.56 -0.23 0.03"}, "cell 4": {"from_its_crystal_eV": -5.38, "charge_correction_in_that_eV": 1.14, "film's_bonds_changed": {"broken": {"Hf–O": 12}, "made": {"Hf–O": 14}}, "neighbours_Å": "O 2.00, O 2.07, O 2.08, O 2.15, O 2.20, O 2.20", "guest's_Bader_charge_e": 2.71, "cell's_moment_μB": 0, "atoms_within_3.6_Å_of_the_guest_xyz": "O -1.86 -0.15 -0.72; O -0.02 2.05 -0.29; O 0.84 0.07 -1.90; O 1.02 -1.88 -0.25; O 0.64 0.64 2.00; O -0.97 -1.45 1.34; Hf 0.89 2.26 -2.15; Hf -3.02 -0.95 0.81; Hf -0.43 -3.25 0.54; O -2.36 0.18 2.43; Hf -0.63 -0.61 3.30; O -1.08 -2.91 -1.49; O 2.74 1.86 -1.33; Hf 0.53 -2.34 -2.66"}}}}, "charges_with_no_value": {"0": "In r²SCAN an electron lies in the film, away from the guest, in most or all of the cells.", "+1": "In r²SCAN an electron lies in the film, away from the guest, in most or all of the cells.", "+2": "In r²SCAN an electron lies in the film, away from the guest, in most or all of the cells.", "+3": "In r²SCAN an electron lies in the film, away from the guest, in most or all of the cells."}, "doubts": ["Some of these results are doubtful; see the notes after them."], "notes_on_the_results": {"doubts": ["At charge +4 in cell 2, the film ends 1.22 eV lower in r²SCAN once the guest is taken out again, and that gain isn't counted.", "At charge +4 in cell 3, the film ends 0.08 eV lower in r²SCAN once the guest is taken out again, and that gain isn't counted.", "At charge +4, the cells' sites rank quite differently in PBEsol than in r²SCAN, so the mean there is probably too high, and its levels unsure."]}, "run_times": ["the guest's starting places, by geometry alone, 4 runs: 5 to 6 s each on 4 vCPUs (AMD EPYC 9755).", "relaxations with a learned potential, and not DFT, 40 runs (109 atoms): 5 to 22 s each on one shared H100.", "relaxations at each charge, in r²SCAN at the searches' cutoff, in our DFT code, 4 runs (109 atoms): 61 to 155 s each on one H100.", "relaxations at each charge, in r²SCAN at the searches' cutoff, in our DFT code, 11 runs (109 atoms): 149 to 1,090 s each on 4 vCPUs (AMD EPYC, AMD EPYC 9755).", "single points in r²SCAN, then r²SCAN+rVV10, then PBEsol, with the search for lower states, in our DFT code, 12 runs (108 to 109 atoms): 116 to 635 s each on 8 vCPUs (AMD EPYC, AMD EPYC 9755).", "single points in HSE06, then DD-PBE0, with the search for lower states, in our DFT code, 4 runs (108 atoms): 16 to 25 s each on one H200.", "relaxations of the film with the guest taken out, in r²SCAN at the searches' cutoff, in our DFT code, 7 runs (108 atoms): 215 to 575 s each on 4 vCPUs (AMD EPYC, AMD EPYC 9755).", "single points in r²SCAN, with the search for lower states, in our DFT code, 6 runs (108 atoms): 142 to 346 s each on 8 vCPUs (AMD EPYC 9755).", "single points in HSE06, then DD-PBE0, with the search for lower states, in our DFT code, 8 runs (109 atoms): 17 to 47 s each on one H100.", "the free atom in r²SCAN, in our DFT code (1 atoms): 132 s on 8 vCPUs (AMD EPYC).", "the free atom in r²SCAN+rVV10, in our DFT code (1 atoms): 177 s on 8 vCPUs (AMD EPYC).", "the free atom in PBEsol, in our DFT code (1 atoms): 54 s on 8 vCPUs (AMD EPYC).", "the free atom in HSE06, in our DFT code (1 atoms): 108 s on 8 vCPUs (AMD EPYC).", "the free atom in DD-PBE0, in our DFT code (1 atoms): 129 s on 8 vCPUs (AMD EPYC 9755).", "the guest's own crystal, relaxed in r²SCAN, in our DFT code (2 atoms): 23 s on 8 vCPUs (AMD EPYC).", "the guest's own crystal, relaxed in r²SCAN+rVV10, in our DFT code (2 atoms): 26 s on 8 vCPUs (AMD EPYC).", "the guest's own crystal, relaxed in PBEsol, in our DFT code (2 atoms): 13 s on 8 vCPUs (AMD EPYC)."]}